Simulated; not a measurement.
{"formula": "Gd2Cu2Cd", "space_group": "P4/mbm", "property": "surface energy and work function", "of": {"face": "(2 0 1)", "termination": "Cu, with Gd at 0.23 Å beneath it as cut"}, "method": {"name": "r²SCAN on a slab", "program": "dft", "known_error": "In our r²SCAN tests on four faces of Fe and Ni, work functions were 0.25 to 1.0 eV too low, and Fe's mean surface energy matched measurement; other magnets' are untested."}, "notes": ["The slab was started in the crystal's magnetic order, and no other was tried at the face.", "The surface stress is rough: in our test on one face of a metal, it went from 0.8 to 1.9 N/m with the mesh and the thickness.", "The moments are sizes, for each element's outermost atoms, however deep those lie. Each is within a sphere whose radius is about 0.4 of its atom's shortest bond, so a change in that bond at the face changes the value by that alone.", "The cut breaks 14.9 Gd–Cu (2.90 to 2.94 Å), 9.9 Gd–Cd (3.37 Å), 7.5 Gd–Gd (3.71 to 3.80 Å) and 5.0 Cu–Cd (3.00 Å) bonds per nm², for the two new faces together.", "The slab is bare and stoichiometric. A learned potential (PET-OMat, with Tb for Gd) chose its cut and starting positions, from which r²SCAN relaxed it. A reconstruction may have been missed, and no other thickness was tried.", "The remaining notes are on the crystal's structure and ground state.", "r²SCAN can choose the wrong magnetic order in a metal."], "values": {"surface_energy_J_per_m2": 1.06, "work_function_eV": 3.37, "tensile_surface_stress_averaged_over_directions_N_per_m": 0.7, "outer_atoms_move_out_from_slab_middle_A": {"Cu": -0.22}, "moment_within_spheres_of_topmost_atoms_μB": {"Gd": 7.25}, "their_moment_within_spheres_in_the_crystal_μB": {"Gd": 7.18}}, "structure": {"cell": {"a": 7.525, "c": 3.798}, "sites": [["Gd", "4g", 0.1742, 0.6742, 0], ["Cu", "4h", 0.3807, 0.8807, 0.5], ["Cd", "2b", 0, 0, 0.5]], "relaxed_in": "r²SCAN", "starting_structure": "a calculated one from the Open Quantum Materials Database", "slab": {"atoms": 40, "thickness_A": 10.7, "surface_cell": {"a": 7.52, "b": 10.69, "gamma": 90.0}}}, "ground_state": {"method": "r²SCAN", "program": "dft", "energy_above_hull_meV_per_atom": 11, "magnetic_order": "ferromagnetic"}, "notes_on_the_results": {"notes": ["The remaining notes are on the crystal's structure and ground state.", "The crystal lies 11 meV per atom above another structure of this formula, one built by analogy with a form of Nd₂Cu₂Cd, in space group Cmmm."]}, "run_times": {"this_property": ["The learned potential PET-OMat, first guess at the structure, which DFT may not use (10 atoms): 9 s on 4 vCPUs (AMD EPYC).", "The learned potential PET-OMat, screening and relaxations of candidate slabs, 3 runs (at most 96 atoms): from 34 s (1 face) to 4.0 min (11 faces) on 16 vCPUs (AMD EPYC), summing to 5.2 min.", "r²SCAN relaxation in a fixed cell, 5 runs (spin-polarised, cell with vacuum): from 60 s (20 atoms, 50 k-points, 4 steps) to 3.9 min (40 atoms, 30 k-points, 5 steps) on 16 vCPUs, summing to 11 min.", "r²SCAN single point, 9 runs (spin-polarised): from 64 s (10 atoms, 1,080 k-points) to 4.4 min (20 atoms, 90 k-points, cell with vacuum) on 16 vCPUs, summing to 21 min.", "Together these used 10 vCPU-hours.", "These runs were for 5 cuts of its faces together."]}}